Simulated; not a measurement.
{"formula": "BaLa2In2O7", "space_group": "P4_2/mnm", "property": "doping limits", "method": {"name": "r²SCAN supercells of the charged native defects, at one k-point, corrected for their size, and set against HSE06's band edges", "program": "VASP 6.6.1, with our DFT code for the band edges and the permittivity, and pydefect 0.10.1 for the correction", "known_error": "Where two crystals' limits differed by 0.75 eV or more, the one with the lower value had reached the higher measured carrier density in 26 of 26 p-type pairs, mostly against three oxides, and 36 of 47 n-type ones, and in wide gaps the limits can be too hopeful by 0.7 eV or more."}, "notes": ["A limit is the Fermi level at which the first of these native defects costs nothing, and says nothing of whether a dopant dissolves or is shallow.", "The remaining notes are on the crystal's structure and ground state.", "The gap in r²SCAN is typically 20 to 30% too narrow, by our tests."], "caution": "Some of these results are doubtful; see the notes after them.", "values": {"host_band_gap_eV": 4.08, "p_type_limit_above_valence_band_eV": 0.81, "n_type_limit_below_conduction_band_eV": 1.06, "growth_for_these_limits": "the best for each doping"}, "structure": {"cell": {"a": 5.942, "c": 20.798}, "sites": [["Ba", "4f", 0.2421, 0.2421, 0], ["La", "8j", 0.2257, 0.2257, 0.1846], ["In", "8j", 0.2424, 0.2424, 0.3989], ["O", "4e", 0, 0, 0.0914], ["O", "4e", 0, 0, 0.3679], ["O", "4g", 0.2969, 0.7031, 0], ["O", "8h", 0, 0.5, 0.1131], ["O", "8j", 0.3136, 0.3136, 0.29]], "relaxed_in": "r²SCAN", "starting_structure": "a measured one from the Crystallography Open Database"}, "ground_state": {"method": "r²SCAN", "program": "our DFT code", "energy_above_hull_meV_per_atom": 0, "magnetic_order": "none"}, "notes_on_the_results": {"notes": ["The limits are from vacancies of Ba, La, In and O; interstitial Ba, La, In and O; the antisites O on Ba, O on La, O on In, Ba on O, La on O, La on Ba, In on O, In on Ba, Ba on La, Ba on In and In on La. Of the sites of O, only three were calculated. Net charges are in brackets, with any spin. With its electrons paired, each is taken at its usual charges, or, if it has none, at growing charges of both signs, up to one that is too great for it, and beyond 4 only as far as its ions' full charges lead. Unpaired electrons are tried where one of those states has a level for them. A listed state needn't be the defect's stable one anywhere in the gap, and at a high charge may include carriers that the host traps beside it. The supercell has 96 atoms, and its images lie 8.4 Å apart. There, at one mean-value k-point, away from Γ, VASP relaxed 156 defect structures with PBEsol, and then, with r²SCAN, each defect's best at each charge that it held. A relaxation stops, often at its first step in the second functional, once it is predicted to gain under 4 meV more in the first or 8 meV in the second, and that gain is counted. One that runs out of steps may have up to 50 meV left. The size correction (after Kumagai and Oba) uses a static permittivity of 22.", "Aligned by the mean electrostatic potential, HSE06's valence-band top lies 0.65 eV below r²SCAN's, and its conduction-band bottom 0.17 eV above r²SCAN's, whose gap is 3.27 eV with the supercell's settings. The chemical potentials are bounded by the crystal's competing phases, calculated in our DFT code with r²SCAN at 0 K, and by O₂ at 1000 K and 1 bar, with free energies from CODATA and the NIST-JANAF tables. Any lower form of its own formula is ignored.", "p-type limit: 0.81 eV, counted from the valence-band top into the gap. With the Fermi level there, La on Ba (+) costs nothing. This is in the growth that favours p-type doping most, with chemical potentials, counted from the elements at 0 K, of −4.57 eV for Ba, −7.65 eV for La, −3.11 eV for In and −1.10 eV for O, in equilibrium with O₂ gas at 1000 K and 1 bar, solid BaLaInO₄ (structure by analogy) and solid Ba₃In₂O₆ from the Materials Project.", "In that growth, with the Fermi level at the valence-band top, the formation energies, in the order in which the donors would pin it, are −0.81 eV for La on Ba (+), −1.24 eV for the O vacancy (2+), 0.00 eV for In on O (5+), 0.01 eV for interstitial In (3+), 0.37 eV for In on Ba (+), 1.89 eV for La on O (5+), 1.60 eV for In on O (4+, spin 1/2), 1.66 eV for Ba on O (4+), 1.46 eV for interstitial La (3+), 2.34 eV for In on O (3+), 4.48 eV for La on O (4+, spin 1/2), 2.89 eV for interstitial Ba (2+), 1.55 eV for the O vacancy (+, spin 1/2), 4.93 eV for Ba on O (3+, spin 1/2), 3.41 eV for interstitial In (2+, spin 1/2), 5.41 eV for La on O (3+), 4.87 eV for O on Ba (2+), 5.94 eV for In on O (2+, spin 1/2), 6.63 eV for Ba on O (2+), 8.49 eV for La on O (2+, spin 1/2), 5.04 eV for O on Ba (+, spin 1/2), 5.35 eV for O on In (+), 5.85 eV for interstitial In (+), 8.67 eV for In on O (+), 9.75 eV for Ba on O (+, spin 1/2) and 11.79 eV for La on O (+). For O on La (+), a lower form of La on O (+) and a lower form of La on O (5+) there is only a rough estimate from PBEsol, by which each would pin the Fermi level later. La on Ba (+) has 10 O at 2.41 to 3.35 Å, where Ba had 10 O at 2.76 to 3.22 Å.", "n-type limit: 1.06 eV, counted from the conduction-band bottom into the gap. With the Fermi level there, interstitial O (2−) and Ba on La (−) cost nothing. This is in the growth that favours n-type doping most, with chemical potentials, counted from the elements at 0 K, of −2.53 eV for Ba, −4.39 eV for La, −0.01 eV for In and −3.21 eV for O, in equilibrium with solid BaIn₇ (structure by analogy) and solid La₂O₃ from the Materials Project. The limit depends on how stable solid BaIn₇ really is, for which only a predicted structure was used.", "In that growth, with the Fermi level at the conduction-band bottom, the formation energies, in the order in which the acceptors would pin it, are −2.11 eV for interstitial O (2−), −1.06 eV for Ba on La (−), −1.69 eV for the La vacancy (3−), −2.44 eV for O on La (5−), −0.83 eV for the Ba vacancy (2−), −0.89 eV for the In vacancy (3−), −0.48 eV for In on La (2−), 0.13 eV for O on La (4−, spin 1/2), 0.81 eV for O on Ba (4−), 0.48 eV for In on Ba (−), 1.77 eV for O on La (3−), 0.60 eV for In on La (−, spin 1/2), 2.30 eV for O on Ba (3−, spin 1/2), 1.98 eV for the In vacancy (2−, spin 1/2), 2.13 eV for the La vacancy (2−, spin 1/2), 3.38 eV for O on In (3−), 1.24 eV for interstitial O (−, spin 1/2), 3.40 eV for O on Ba (2−), 5.85 eV for In on O (3−), 1.95 eV for Ba on In (−), 4.35 eV for O on La (2−, spin 1/2), 5.72 eV for In on O (2−, spin 1/2), 5.98 eV for O on In (2−, spin 1/2), 9.83 eV for La on O (3−), 3.41 eV for the Ba vacancy (−, spin 1/2), 9.73 eV for La on O (2−, spin 1/2), 5.88 eV for In on O (−), 6.19 eV for O on Ba (−, spin 1/2), 8.15 eV for O on La (−, spin 1), 8.46 eV for O on In (−) and 10.50 eV for La on O (−). Where a defect costs more at a greater charge, by these energies it never takes that charge with the Fermi level in the gap. For Ba on O (2−), Ba on O (4−), a lower form of La on O (−), a lower form of In on O (−) and a lower form of In on O (3−) there is only a rough estimate from PBEsol, by which each would pin the Fermi level later. Interstitial O (2−) has 4 La at 2.37 Å and 5 O at 2.78 to 2.88 Å.", "HSE06 often falls short in a gap this wide. DD-RSH-CAM, a hybrid whose exact exchange follows the crystal's screening in r²SCAN, puts the band edges 5.2 eV apart, by our DFT code and without spin–orbit coupling. In oxides that is often 0.5 eV or more too wide. With its edges in place of HSE06's, the same defects would give a p-type limit of 1.57 eV and an n-type limit of 1.41 eV. In our tests on four oxides and nitrides, published n-type limits lay within about 0.2 eV of DD-RSH-CAM's, and three p-type ones between the two hybrids'.", "O on Ba (4+), O on Ba (3+), O on La (3+), O on La (2+), O on In (3+) and O on In (2+) are left out, since each doesn't hold that charge here, and takes electrons from the valence band or from distant atoms. O on In (5−) and O on In (4−) are left out, since each doesn't hold that charge here, and gives electrons to the conduction band or to distant atoms. Whether a defect holds a charge was tested only in PBEsol or r²SCAN, so a state that is left out might be held with the Fermi level between r²SCAN's band edge and HSE06's. One of the runs for each of O on Ba (4−), O on La (−, spin 1), O on In (3−), O on In (5−) and O on In (2−, spin 1/2) gave no usable energy, so a cheaper form may have been missed. A hole or an electron in a wide orbital that is made of a band's own states is taken to move with that band's edge from r²SCAN to HSE06. The formation energies above include that change, which is 0.65 eV for the Ba vacancy (−, spin 1/2), 0.65 eV for the La vacancy (2−, spin 1/2) and 0.65 eV for O on La (−, spin 1)."]}, "run_times": {"this_property": ["Our DFT code, r²SCAN single point (48 atoms, 16 k-points): 24 s on 4 vCPUs (AMD EPYC).", "Our DFT code, HSE06 single point with band energies (48 atoms, 16 k-points, bands at 1 k-point): 5.1 min on 32 vCPUs (AMD EPYC).", "Our DFT code, r²SCAN single point with band energies (48 atoms, 36 k-points, bands at 4 k-points): 16 s on 16 vCPUs (AMD EPYC).", "Our DFT code, r²SCAN DFPT Γ-point phonons, permittivity and Born charges with their ground state (48 atoms, 16 k-points, further k-points of its own for the field's response): 3.8 min on 16 vCPUs (AMD EPYC).", "pydefect, finite-size charge corrections, 209 runs: 2 to 4 s each on 4 vCPUs, summing to 9.4 min.", "Our DFT code, r²SCAN DFPT permittivity and Born charges with their ground state (48 atoms, 16 k-points, further k-points of its own for the field's response): 76 s on 16 vCPUs (AMD EPYC).", "Our DFT code, RPA@r²SCAN dielectric matrix at one q-point with its ground state (48 atoms, 2 k-points, 3,063 empty bands, 100 eV screening cutoff): 5.1 min on 16 vCPUs (AMD EPYC).", "Our DFT code, DD-RSH-CAM single point (48 atoms, 16 k-points): 3.6 min on 32 vCPUs (AMD EPYC).", "Our DFT code, DD-RSH-CAM's screened stand-in single point with band energies (48 atoms, 16 k-points, bands at 1 k-point): 4.5 min on 32 vCPUs (AMD EPYC).", "Its runs, timed or not, include those on the perfect crystal, and any on an element, but not those behind its hull of competing phases."]}}